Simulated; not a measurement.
{"formula": "AlNbO4", "space_group": "P2/c", "property": "dielectric response", "method": {"name": "r²SCAN perturbation theory, at 0 K", "program": "dft", "known_error": "In our tests against measurements, in r²SCAN, electronic permittivities under 5, in transition metals' compounds, were typically 10% off (4 crystals), and static ones from 20 to 40 were 16% off (20, mostly measured at room temperature)."}, "notes": ["The indices and the reflectance, at normal incidence, hold well below the gap and above the vibrations, and the polarisability is by Clausius and Mossotti's relation. A single permittivity is a mean over directions, and the single index and the reflectance follow from the mean electronic permittivity. The principal indices are listed lowest first, and the birefringence is their spread.", "Tensors have x along a and y in the plane of a and b, and a Born tensor is that of the atom at its site's listed position, with a row for each direction of the field. An element's sites are numbered in the structure's order.", "The listed frequencies are harmonic, at Γ and transverse, with each degenerate set given once. Stability away from Γ wasn't calculated.", "The remaining notes are on the crystal's structure and ground state.", "In a wide-gap oxide of Ti, V, Nb, Ta, Mo or W, the gap in r²SCAN is typically 0 to 15% below the measured edge of absorption, by our tests."], "caution": "Some of these results are doubtful; see the notes after them.", "values": {"static_permittivity": 22.0, "electronic_permittivity": 4.63, "ionic_permittivity": 17.4, "refractive_index": 2.15, "principal_refractive_indices": [2.076, 2.113, 2.265], "birefringence": 0.189, "reflectance_below_the_gap": 0.134, "electronic_polarisability_Å3_per_formula_unit": 7.87, "static_permittivity_tensor": [[17.3, 0, -2.5], [0, 19.6, 0], [-2.5, 0, 29.2]], "electronic_permittivity_tensor": [[4.33, 0, -0.14], [0, 4.46, 0], [-0.14, 0, 5.1]], "born_charges_e": [{"site": "Al", "mean": 3.75, "tensor": [[4.42, 0, 0.08], [0, 3.48, 0], [-0.02, 0, 3.37]]}, {"site": "Nb", "mean": 6.01, "tensor": [[4.82, 0, -0.35], [0, 5.84, 0], [-0.3, 0, 7.38]]}, {"site": "O1", "mean": -2.44, "tensor": [[-2.65, -0.99, 0.73], [-1.11, -2.5, 0.58], [0.87, 0.47, -2.18]]}, {"site": "O2", "mean": -2.44, "tensor": [[-1.97, -0.48, -0.59], [-0.42, -2.16, 0.56], [-0.71, 0.67, -3.19]]}], "infrared_active_frequencies_cm-1": [216, 222, 262, 297, 374, 377, 403, 463, 490, 514, 541, 573, 611, 630, 767], "permittivity_that_each_adds": [5.01, 1.14, 2.31, 1.17, 1.11, 1.56, 0.81, 1.3, 0.62, 1.13, 0.38, 0.11, 0.68, 0.04, 0.03], "other_optical_frequencies_cm-1": [156, 184, 221, 276, 339, 344, 374, 378, 408, 436, 460, 494, 501, 535, 638, 677, 770, 847], "highest_polar_longitudinal_frequency_cm-1": 875}, "measured": ["Measured on AlNbO4 (C2/m): static permittivity 12 (ceramic, microwave frequency).", "Measured on AlNbO4 (C2/m): static permittivity 12 (ceramic, at microwave frequency)."], "structure": {"cell": {"a": 4.542, "b": 5.45, "c": 4.867, "beta": 91.88}, "sites": [["Al", "2e", 0, 0.1572, 0.25], ["Nb", "2f", 0.5, 0.6894, 0.25], ["O", "4g", 0.2227, 0.11, 0.9299], ["O", "4g", 0.2665, 0.3817, 0.4137]], "relaxed_in": "r²SCAN", "starting_structure": "a calculated one from the Alexandria database"}, "ground_state": {"method": "r²SCAN", "program": "dft", "energy_above_hull_meV_per_atom": 15, "magnetic_order": "none"}, "notes_on_the_results": {"notes": ["The k-mesh may be coarse for the vibrations. It wasn't refined further, since a small error in their forces would change the static permittivity by under 4%.", "Of the 17.4 that the ions add to the mean permittivity, 5.01 comes from the vibration at 216 cm⁻¹ (kinetic energy 62% O and 35% Nb), 2.31 from that at 262 cm⁻¹ (55% O and 39% Nb) and 1.56 from that at 377 cm⁻¹ (68% Al and 29% O). The polar vibrations' mean frequency, weighted by what each adds and taken over inverse squares, is 282 cm⁻¹.", "The lowest optical vibration's kinetic energy is 90% Nb, and the highest one's 96% O.", "The structure's symmetry forbids piezoelectricity.", "The remaining notes are on the crystal's structure and ground state.", "The crystal lies 15 meV per atom above another structure of this formula, one from the Materials Project in space group C2/m."]}, "run_times": {"this_property": ["r²SCAN DFPT Γ-point phonons, permittivity and Born charges with their ground state (12 atoms, 90 k-points, further k-points of its own for the field's response): 22 s on 16 vCPUs (Intel Xeon)."]}}